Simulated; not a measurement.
{"formula": "Ti4Zn3In", "space_group": "P4/mmm", "property": "electric field gradients and quadrupole couplings", "method": {"name": "r²SCAN", "program": "dft", "known_error": "In our tests on 74 crystals, none a known magnet or with a U, 83 quadrupole couplings lay typically 10% from the measured ones, but small ones can be far off, and in four salts with nearly degenerate d orbitals Fe's Mössbauer splittings were mostly 1.6 to 3 times too large."}, "notes": ["The gradients are for atoms at rest. Vzz is the tensor's principal value of largest size. A coupling is the size of eQVzz/h, for the isotope's tabulated quadrupole moment Q (Stone, IAEA, INDC(NDS)-0833, 2021). A site's number counts its element's sites in the structure's order.", "Spin–orbit coupling is left out, which can move the gradients at and beside In. In our tests it moved some heavy elements' by next to nothing, and Bi's in Bi₂Se₃ by over half.", "The gradients are those of the magnetic state, whose order, uneven filling of the orbitals or slight distortion can give a site a gradient or an asymmetry that the structure's symmetry forbids. Where it makes a site's atoms differ, the largest is given. An NQR line leaves out the hyperfine field of that order, which would split it.", "The remaining notes are on the crystal's structure and ground state.", "r²SCAN can give a metal moments that are too large, or that the real one lacks, and can choose the wrong order."], "caution": "Some of these results are doubtful; see the notes after them.", "values": {"sites": {"Ti": {"Vzz_1e21_V_per_m2": 1.37, "asymmetry": 0.22, "isotope": "49Ti", "quadrupole_coupling_size_MHz": 8.19, "highest_NQR_line_MHz": 1.75}, "Zn1": {"Vzz_1e21_V_per_m2": -5.53, "asymmetry": 0.0, "isotope": "67Zn", "quadrupole_coupling_size_MHz": 16.3, "highest_NQR_line_MHz": 4.89}, "Zn2": {"Vzz_1e21_V_per_m2": -5.63, "asymmetry": 0.0, "isotope": "67Zn", "quadrupole_coupling_size_MHz": 16.6, "highest_NQR_line_MHz": 4.98}, "Zn3": {"Vzz_1e21_V_per_m2": -5.21, "asymmetry": 0.0, "isotope": "67Zn", "quadrupole_coupling_size_MHz": 15.4, "highest_NQR_line_MHz": 4.61}, "In": {"Vzz_1e21_V_per_m2": -13.3, "asymmetry": 0.0, "Vzz_axis": "along c", "isotope": "115In", "quadrupole_coupling_size_MHz": 248, "highest_NQR_line_MHz": 41.4}}}, "structure": {"cell": {"a": 4.003, "c": 8.163}, "sites": [["Ti", "4i", 0, 0.5, 0.2355], ["Zn", "1a", 0, 0, 0], ["Zn", "1b", 0, 0, 0.5], ["Zn", "1c", 0.5, 0.5, 0], ["In", "1d", 0.5, 0.5, 0.5]], "relaxed_in": "r²SCAN", "starting_structure": "a calculated one from the Alexandria database"}, "ground_state": {"method": "r²SCAN", "program": "dft", "energy_above_hull_meV_per_atom": 0, "magnetic_order": "antiferromagnetic"}, "notes_on_the_results": {"notes": ["By Löwdin's projections, In's p orbital along the axis of Vzz holds 1.12 electrons, and the two across it 1.00 each on average. These counts move charge from anions to cations, so they compare only between sites with like neighbours, and to about 0.03 electron. In our tests an imbalance of under 0.2 electron followed the gradient poorly.", "At Ti, Zn1, Zn2 and Zn3, a coarser mesh of k-points may change the gradient by up to a quarter, or by 0.04 × 10²¹ V/m² where it is small."]}, "run_times": {"this_property": ["r²SCAN single point with electric field gradients, 2 runs (16 atoms, spin-polarised): 21 s (324 k-points) and 37 s (726 k-points) on 16 vCPUs (AMD EPYC).", "r²SCAN single point (16 atoms, 324 k-points, spin-polarised): 24 s on 16 vCPUs (AMD EPYC).", "Together these used 22 vCPU-minutes."]}}